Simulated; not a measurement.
{"material": "amorphous Ga₅₂Ge₂₈Si₂₀ oxide", "nominal_atomic_percent": {"Ga": 18.98, "Ge": 10.22, "O": 63.5, "Si": 7.3}, "how_its_cells_were_made": "The learned potential PET-MAD-S 1.6 cooled 6 melts of about 100 atoms (starting temperature 3700 to 4300 K) at 81 to 94 K/ps, with its pressure corrected to DFT's, to 45% of their starting temperature, and then to 300 K in a few ps. VASP, in r²SCAN+rVV10 without spin, then relaxed each glass's atoms and volume at 0 K. Springs kept the hot anions from pairing. So fast a quench leaves more disorder than a real glass has, and the composition may really crystallise or unmix.", "cell": "Number 2 of 6. One cell's values scatter about the glass's.", "atoms_in_the_cell": {"Ga": 20, "Ge": 10, "O": 64, "Si": 7}, "structure": {"method": "A learned potential's quench, last relaxed in r²SCAN+rVV10 by our DFT code.", "cubic_cell_side_angstrom": 11.052, "positions_angstrom": {"Ga": [[8.48, 7.5, 7.95], [3.68, 1.32, 1.46], [5.96, 3.1, 2.81], [3.86, 0.45, 9.84], [4.66, 0.15, 7.17], [6.35, 5.97, 9.45], [7.66, 10.98, 7.8], [9.14, 2.19, 6.08], [3.82, 2.57, 5.22], [5.4, 8.76, 9.69], [7.06, 7.6, 1.02], [1.97, 3.25, 10.56], [3.64, 10.32, 4.52], [6.42, 2.4, 5.85], [10.71, 7.67, 0.84], [8.78, 9.89, 5.59], [6.78, 8.91, 3.6], [3.02, 8.88, 7.78], [2.63, 6.76, 1.36], [1.06, 2.88, 4.43]], "Ge": [[0.57, 7.5, 8.96], [7.84, 0.97, 3.34], [10.84, 5.46, 2.86], [9.28, 9.97, 1.82], [1.02, 2.07, 7.03], [4.57, 3.43, 8.38], [0.92, 10.73, 8.35], [8.44, 5.12, 0.91], [4.26, 9.59, 1.7], [7.83, 3.79, 8.42]], "O": [[9.9, 4.51, 1.75], [1.94, 9.73, 4.66], [4.74, 5.53, 8.61], [5.19, 10.39, 8.91], [5.43, 2.12, 4.35], [8.07, 9.25, 7.25], [0.91, 7.97, 10.6], [4.99, 9.33, 3.41], [4.41, 3.05, 1.73], [1.85, 6.33, 8.47], [6.23, 3.44, 9.15], [6.79, 5.89, 0.18], [6.82, 1.64, 2.12], [0.76, 1.11, 4.18], [7.64, 5.72, 4.73], [3.06, 4.0, 9.19], [10.42, 10.53, 9.04], [0.93, 0.25, 6.59], [1.11, 8.84, 7.81], [10.01, 1.58, 10.75], [1.94, 3.64, 1.31], [0.77, 6.48, 1.78], [9.37, 2.96, 8.58], [2.59, 10.43, 8.9], [4.18, 1.64, 8.43], [3.35, 5.56, 2.53], [7.38, 10.62, 4.35], [5.51, 8.56, 0.5], [9.93, 7.28, 9.05], [3.21, 6.0, 10.86], [2.84, 3.11, 3.7], [8.12, 2.25, 4.52], [0.3, 3.83, 10.15], [9.9, 6.63, 3.77], [9.33, 0.46, 2.6], [2.18, 2.97, 6.12], [4.12, 9.49, 6.47], [10.8, 2.85, 6.12], [0.56, 4.53, 4.04], [8.94, 6.9, 0.86], [10.42, 9.9, 4.88], [9.19, 10.09, 0.09], [4.89, 3.4, 6.61], [2.77, 1.58, 10.91], [7.98, 0.55, 9.42], [6.49, 7.06, 2.79], [7.67, 9.19, 1.98], [3.45, 0.02, 2.7], [1.05, 1.56, 8.67], [7.77, 5.53, 8.36], [8.08, 8.27, 4.74], [7.36, 4.59, 2.28], [9.03, 0.48, 6.63], [8.63, 3.96, 10.63], [10.64, 8.98, 2.09], [5.46, 4.62, 3.82], [3.84, 7.81, 9.05], [6.84, 7.76, 9.14], [7.76, 3.29, 6.72], [3.7, 0.76, 5.67], [4.56, 10.96, 0.49], [6.35, 0.78, 6.82], [9.34, 6.84, 6.45], [2.93, 8.54, 1.55]], "Si": [[9.4, 0.22, 10.09], [6.67, 5.58, 3.45], [9.96, 3.09, 10.13], [8.82, 6.81, 4.95], [3.29, 6.1, 9.28], [3.12, 4.0, 2.32], [0.72, 10.72, 4.92]]}}, "density": {"method": "The volume that VASP's r²SCAN+rVV10 gave after the learned potential's quench.", "known_error": "It was 4% from the measured density (root mean square) in 45 oxide glasses and dense films.", "g_per_cm3": 4.11}, "thermal_conductivity": {"method": "Calculated by the harmonic theory of Allen and Feldman, in r²SCAN+rVV10 without spin, by our plane-wave PAW DFT code. That relaxed the cell's atoms again at its volume, to 0.003 eV/Å, and found its force constants by perturbation theory, at 500 eV and Γ. They were interpolated to 4×4×4 wavevectors, with the long-ranged forces of the Born charges. A mode's diffusivity sums its couplings to the others by the heat flux, and we gave that sum's delta function a Gaussian's standard deviation of 1.2 meV, which is four spacings of the lower half of the modes. The modes have Bose–Einstein statistics, and the structure is frozen at every temperature. Anharmonicity, the long free paths of sound waves, any electrons' heat and a film's interfaces are left out.", "known_error": "It usually reads low, and it failed its check on films. For about 55 bulk oxide glasses at room temperature, it gave a median 0.8 of the measured value, and 0.65 to 1.1 for eight in ten. About a quarter of those were measured as diffusivities, which we multiplied by our own heat capacities. For 19 oxide and nitride films the median was 0.8 too, but that range was 0.5 to 1.6, and it predicted the changes between one laboratory's films no better than assuming none. In–Zn and In–Ga–Zn oxides read 0.45 to 0.75, and no oxide of Hf or Zr could be checked. Other temperatures are nearly unchecked, and the cold values can be much lower still, as Si₃N₄'s was at 100 K.", "cautions": ["Some of these results are doubtful; see the notes after them."], "at_300_k_w_per_m_k": 0.718, "along_x_y_and_z_at_300_k_w_per_m_k": [0.677, 0.819, 0.657], "by_temperature_w_per_m_k": {"100 K": 0.423, "150 K": 0.545, "200 K": 0.624, "250 K": 0.679, "300 K": 0.718, "400 K": 0.767, "500 K": 0.796, "600 K": 0.813}, "notes_on_the_results": {"cautions": ["In this cell, some interpolated modes away from Γ are imaginary, and are left out.", "In this cell, halving or doubling the Gaussian changes the value at 100 K by 13%."]}}, "dielectric_response": {"method": "Perturbation theory in r²SCAN+rVV10 by our DFT code, on a shifted 2×2×2 mesh, with the ions' part from the harmonic modes at Γ. One soft mode can dominate that part in a cell.", "known_error": "These weren't themselves checked against measurements. In 356 oxide cells both constants were a median 2% above those of a method in VASP, whose static constant erred by about 25% against measured oxides. That one was 1.6 to 1.8 times too high for five of nine films with much La or Zr, and only 0.4 to 0.6 of the four highest measured constants, those of Nb₂O₅, SrTa₂O₆, LaLuO₃ and a bismuth borate.", "electronic_dielectric_constant": 2.96, "static_dielectric_constant": 9.16, "mean_born_charges_e": {"Ga": 2.88, "Ge": 3.35, "O": -1.78, "Si": 3.28}}, "run_times": ["r²SCAN+rVV10 relaxation, perturbation theory with a field and Allen–Feldman sums in our DFT code (101 atoms): 600 s on 16 vCPUs (AMD EPYC)."]}